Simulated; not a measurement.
{"formula": "RbCaBrCl2", "space_group": "P4mm", "property": "orbital make-up of the electronic states", "method": {"name": "r²SCAN+rVV10, with Löwdin's projections of the states", "program": "our DFT code", "known_error": "In our tests on 61 crystals, our DFT code and VASP agreed within 0.05 eV on a centre and 1 point on a share nine times in ten, but another choice of orbitals often changes a share by 10 to 60% of itself, and typically moves a centre by 0.1 eV, or by 0.3 for an early metal's d and 0.7 for a metal's p."}, "notes": ["Our DFT code projects the states on free atoms' orbitals, made orthogonal by Löwdin's method, and our own script averages over energy, so counts and shares are approximate.", "A shell's centre is the mean energy of the middle 80% of its filled states, over all its element's atoms, and its marks are the means around their 10% and 90% points. Its count includes its share of the bonds, so a formally empty shell has one too.", "Energies are from the valence-band top, and states are counted down to −17 eV. A shell may have gaps between its marks, so its centre is a mean and needn't be a level. Weight in a distant band can pull a mark far out, and the centre too.", "The shares of the highest filled and the lowest empty state are means over any states that are degenerate with them. Those within 0.3 eV can differ, since a flatter band nearby can outweigh that state.", "The empty d shell of Ca is projected on for the shares, and not for the counts.", "The d shell of Ca is wide enough to take in part of the neighbours' states, so its weight in the filled states can be too high.", "These states are calculated without spin–orbit coupling, which would split Br 4p and Rb 4p.", "The remaining notes are on the crystal's structure and ground state.", "The gap of a halide in r²SCAN+rVV10 is typically 25 to 35% too narrow, by our tests."], "caution": "Some of these results are doubtful; see the notes after them.", "values": {"filled_shells": {"Rb 4p": {"electrons_per_atom": 6.0, "centre_eV": -9.02, "lower_mark_eV": -9.1, "upper_mark_eV": -9.0}, "Br 4p": {"electrons_per_atom": 5.8, "centre_eV": -0.81, "lower_mark_eV": -1.7, "upper_mark_eV": -0.2}, "Cl 3p": {"electrons_per_atom": 5.8, "centre_eV": -1.26, "lower_mark_eV": -2.1, "upper_mark_eV": -0.4}}, "shares_within_0.3_eV_of_the_valence_band_top_percent": {"Br 4p": 56, "Cl 3p": 43, "the rest": 1}, "shares_within_0.3_eV_of_the_conduction_band_bottom_percent": {"Ca 3d": 1, "Cl 3p": 1, "Br 4p": 1, "the rest": 97}, "shares_of_the_highest_filled_state_percent": {"Br 4p": 61, "Cl 3p": 39}, "shares_of_the_lowest_empty_state_percent": {"the rest": 100}}, "structure": {"cell": {"a": 5.326, "c": 5.692}, "sites": [["Rb", "1a", 0, 0, 0], ["Ca", "1b", 0.5, 0.5, 0.44], ["Br", "1b", 0.5, 0.5, 0.9363], ["Cl", "2c", 0.5, 0, 0.4207]], "relaxed_in": "r²SCAN+rVV10", "starting_structure": "a calculated one, made by putting other elements into a structure from the Materials Project or the Crystallography Open Database and relaxing it with the learned potential PET-OMat"}, "ground_state": {"method": "r²SCAN+rVV10", "program": "our DFT code", "energy_above_hull_meV_per_atom": 28, "magnetic_order": "none"}, "notes_on_the_results": {"notes": ["The highest energy at which Rb 4p holds most of the states is −8.97 eV, and the next band begins 6.10 eV above that.", "The rest of the states lies in shells that aren't named, such as most elements' outer s, or in no orbital, as between the atoms. At the conduction-band bottom it is so large that the named shells are a poor description. Most metals' empty p shells aren't projected on, so their neighbours' counts and shares take in part of that weight."]}, "run_times": {"this_property": ["Our DFT code, r²SCAN+rVV10 single point with density of states, 2 runs (5 atoms, 5×5×5 k-mesh, 1,210-point k-mesh for the density of states): 6 to 17 s each on 16 vCPUs.", "Of these, the runs added for the analysis of the shells (methods run: r²SCAN+rVV10) used 4.5 vCPU-minutes.", "Of these, the runs added for the analysis of the band edges (methods run: r²SCAN+rVV10) used 96 vCPU-seconds.", "A calculation may also rest on runs that weren't added for it."]}}